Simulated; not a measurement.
{"formula": "NdGaO3", "space_group": "Pnma", "property": "sound speeds, the Debye temperature, and rough estimates of the thermal conductivity", "method": {"name": "Christoffel's equation for sound, starting from the crystal as relaxed in BLYP", "program": "dft", "run_in": "BLYP", "by_quantity": ["Debye temperature, longitudinal speed of sound, transverse speed of sound: BLYP, from the elastic constants"], "in_general": "The elastic constants, from strained cells in the ground state's own method, give the speeds and the Debye temperature. Cahill's model gives the conductivity of a glass, and Slack's formula a rough one for the crystal, with no scattering calculated and the anharmonicity guessed from Poisson's ratio. In our test on 51 measured crystals, with r²SCAN's elastic constants, Slack's was typically off by a factor of 2.6, either way. The ground state's own program gives the stresses. Our own scripts fit the elastic constants to them, and apply the published formulas.", "caveats": ["Our PAW files hold the 4f electrons of Nd in the core, as those of a trivalent ion, so its 4f moments and levels are left out unless a method treats that shell by name."]}, "values": {"longitudinal_sound_speed_of_a_polycrystal_in_km/s": 5.86, "shear_sound_speed_of_a_polycrystal_in_km/s": 3.17, "Debye_mean_of_the_sound_speeds_in_km/s": 3.51, "highest_sound_speed_in_any_direction_in_km/s": 6.19, "lowest_sound_speed_in_any_direction_in_km/s": 2.68, "acoustic_impedance_of_a_polycrystal_in_MRayl": 41.1, "Debye_temperature_from_the_elastic_constants_in_K": 451, "least_lattice_thermal_conductivity_at_300_K_by_Cahill's_model_in_W/(m_K)": 1.09, "lattice_thermal_conductivity_at_300_K_by_Slack's_formula_in_W/(m_K)": 5.2}, "structure": {"cell": {"a": 5.707, "b": 7.881, "c": 5.524}, "sites": [["Nd", "4c", 0.0554, 0.25, 0.4864], ["Ga", "4a", 0, 0, 0], ["O", "4c", 0.4748, 0.25, 0.5898], ["O", "8d", 0.2043, 0.5476, 0.7068]], "relaxed_in": "BLYP", "starting_structure": "a measured one from the Crystallography Open Database"}, "notes_on_the_results": {"notes": ["Sound, from the elastic constants by the DFT code's BLYP: in a polycrystal 5.86 km/s lengthwise and 3.17 in shear, from a bulk modulus of 147 GPa, a shear modulus of 70.2 GPa and a density of 7.00 g/cm³. Its acoustic impedance is 41.1 MRayl.", "The three waves' speeds in km/s are 5.27, 3.80 and 2.88 along a; 5.69, 3.80 and 3.46 along b; 6.13, 3.46 and 2.88 along c. Over all directions they range from 2.68 to 6.19.", "Debye temperature: 451 K, from a mean speed of 3.51 km/s, which is over the single crystal's directions and weights the slowest waves most.", "Cahill's model gives 1.09 W/(m K) at 300 K for the conductivity that its lattice would have as a glass, which is roughly the least that it could have.", "Slack's formula gives 5.2 W/(m K) at 300 K, for 20 atoms in the primitive cell and a Grüneisen parameter of 1.74, which is only guessed from Poisson's ratio, 0.29. No scattering of phonons was calculated."]}, "run_times": {"this_calculation": ["BLYP relaxation in a fixed cell for the elastic constants, 6 runs (20 atoms, 72 k-points): from 16 s (6 steps) to 28 s (5 steps) on 16 vCPUs, summing to 2.2 min.", "BLYP relaxation in a fixed cell for the elastic constants (20 atoms, 72 k-points, 1 step): 13 s on 4 vCPUs (Intel Xeon).", "Together these used 37 vCPU-minutes."]}}